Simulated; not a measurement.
{"step": "Si(CH3)3* → Si(CH3)2* + CH3*", "face": "Ni(111)", "about": "Part of a network of reactions for the thermal atomic layer deposition of Ni on itself. The slab was cut from the crystal at rev-vdW-DF2's lattice (a = 3.497 Å), and is 6.1 Å thick, with its lowest 50% of atoms held. It's a magnet in rev-vdW-DF2, with up to 0.7 μB on an atom, and the learned potentials that proposed its structures take no spin. In rev-vdW-DF2's tests of this slab with Cl, CO and an adatom, a finer k-mesh than the energies' moved an energy of adsorption by up to 0.01 eV (0.8%), a wider cell (where the site was the same) by 0.007 eV (0.4%), and more held layers by 0.01 eV (0.6%), where the percentages are of those energies' mean size. r²SCAN+rVV10 makes the clean slab a stronger magnet than rev-vdW-DF2 does (0.81 μB an atom against 0.65), and can stand apart on it: counted from CH₄ and H₂, it puts a C atom 0.48 eV higher, against at most 0.13 on the pure metals without spin.", "method": "Plane-wave PAW DFT in our DFT code. rev-vdW-DF2 made the structures and vibrations, from starts that learned potentials proposed, and r²SCAN+rVV10, optB88-vdW and RPBE are single points on those structures. optB88-vdW is close kin to rev-vdW-DF2, so their agreement shows little, and RPBE has no dispersion, so it binds large fragments too weakly. A star marks what is adsorbed. Each fragment is alone in its cell on a clean face, where a film that grows is crowded and rough. Energies are electronic, with no zero-point energy unless they say so. The slab is Ni64, with its lowest 32 atoms held, in a cell of 0.85 nm² by 22.5 Å, with a dipole correction. Its k-mesh is 2×2 shifted for structures and 3×3 shifted for energies, which are extrapolated from a Gaussian smearing of 0.2 eV. Each energy had a search for lower electronic states. rev-vdW-DF2's also tested for a magnet, and the other methods have spin only where it found one. Wavenumbers are with the slab held still, so by the reduced mass the stretch of a bond to one of its atoms is too low, by up to about half where that atom is much the lighter. Reactants and products are each at their lowest found, and apart, from runs that aren't among those timed here. Atoms count as bonded within 1.22 times the sum of their covalent radii plus 0.1 Å, and hollows of different stacking aren't told apart.", "search": "The learned potential PET-MAD began 18 scans and 40 guesses with the bonds half made, and refined the lowest, which it also tried at 24 other places. Another learned potential climbed from 32 copies of the lowest tops. DFT tried 3 of the lowest paths, and a lower one may exist. Moves between sites and conformers are taken to be faster than the step. One calculator jumped between all these structures, which is the likely cause of any warning on its trajectory's energy.", "known_errors": ["Against 15 barriers of small molecules on Ru, Rh, Ir and NiAl, derived from measurements (three are those of functionals that match molecular beams, one of them RPBE), the mean absolute error was 0.41 eV (46% of the mean size) in rev-vdW-DF2, 0.50 (55%) in r²SCAN+rVV10, 0.35 (39%) in optB88-vdW and 0.16 (18%) in RPBE. On average rev-vdW-DF2 put the 7 from the gas 0.56 eV (77%) too low, the 5 splittings on the surface 0.29 eV (31%) too low and the 3 recombinations 0.28 eV (22%) too high. In rev-vdW-DF2, 29 differences between them of over 0.2 eV (0.87 on average) were 58% off, and 86% had the right sign. So rev-vdW-DF2 missed our pass mark (0.2 eV and 25%, with differences under 50% off and 85% right in sign). RPBE met it. Trends between faces are barely tested. No measured case had a halogen, a precursor or a large ligand, or was on Mo or a silicide.", "A random 162 steps were searched again on PET-MAD alone, about three times as hard and from another seed. In rev-vdW-DF2 its top was over 0.1 eV lower (about 14% of a typical barrier) in 24, and that much higher in 11. Only 10 of the lower ones were converged saddles that lead to the products, and those were at most 0.5 eV lower.", "As a test of the program alone, VASP made r²SCAN+rVV10 single points on the same structures for 1099 steps of smaller fragments without spin. Its barriers differed from our DFT code's by a mean 0.004 eV (0.6% of their mean size), and by at most 0.03."], "outcome": "The top is a saddle that was converged on DFT's forces, with a negative curvature along its mode. DFT relaxations from its two sides gave the structures before and after it. Those could stop at 0.05 eV/Å, so either may be a shelf and no true minimum.", "top_above_the_reactants_eV": {"rev-vdW-DF2": 0.32, "r²SCAN+rVV10": 0.3, "optB88-vdW": 0.38, "RPBE": 0.49, "range": "0.19 eV, 51% of their mean size (0.08 eV without RPBE)"}, "reaction_energy_eV": {"rev-vdW-DF2": -0.22, "r²SCAN+rVV10": -0.27, "optB88-vdW": -0.11, "RPBE": -0.02, "range": "0.25 eV, 161% of their mean size (0.16 eV without RPBE)", "signs": "too near zero to tell"}, "rates": {"about": "By transition-state theory, at kT/h over the highest in free energy of the top and the two sides, with no tunnelling, diffusion or count of equivalent paths. Where two fragments meet, a constant is per site, and is to be multiplied by both coverages. The adsorbate's atoms vibrate harmonically on a rigid slab, with imaginary modes and those under 50 cm⁻¹ raised to that, which understates the entropy of what is loosely bound.", "°C": [200, 300, 400], "forward": {"rev-vdW-DF2_zero_point_change_to_the_top_eV": -0.04, "rev-vdW-DF2_prefactor_over_the_top_at_300_°C_per_s": "6.6e+11", "log10_rate_constant_per_s": {"rev-vdW-DF2": [8.8, 9.4, 9.7], "r²SCAN+rVV10": [9.1, 9.5, 9.9], "optB88-vdW": [8.1, 8.8, 9.2], "RPBE": [7.0, 7.9, 8.5], "range": [2.1, 1.6, 1.4], "range_without_RPBE": [1.0, 0.7, 0.7]}}, "backward": {"rev-vdW-DF2_zero_point_change_to_the_top_eV": 0.04, "rev-vdW-DF2_prefactor_over_the_top_at_300_°C_per_s": "2.3e+12", "log10_rate_constant_per_s": {"rev-vdW-DF2": [6.1, 7.2, 8.0], "r²SCAN+rVV10": [5.9, 7.0, 7.8], "optB88-vdW": [6.7, 7.6, 8.3], "RPBE": [6.5, 7.5, 8.2], "range": [0.8, 0.6, 0.5], "range_without_RPBE": [0.8, 0.6, 0.5]}}}, "in_rev-vdW-DF2": {"apart": {"Si(CH3)3*": "Si to 3 Ni", "CH3*": "C to 3 Ni", "Si(CH3)2*": "Si to 3 Ni"}, "along_the_path": {"before": {"eV_against_the_top_on_the_structures_mesh": -0.31, "parting_C1–Si5_Å": 1.91, "bonded": "Si to 3 Ni"}, "top": {"eV_against_the_top_on_the_structures_mesh": 0.0, "parting_C1–Si5_Å": 2.34, "bonded": "C to 1 Ni; Si to 3 Ni"}, "after": {"eV_against_the_top_on_the_structures_mesh": -0.15, "parting_C1–Si5_Å": 2.88, "bonded": "C to 2 Ni; H to 1 Ni; Si to 3 Ni"}}, "at_the_top": {"bonds_to_the_slab_Å": {"C1–Ni(s)": [2.05], "Si5–Ni(s)": [2.24, 2.25, 2.78]}, "own_bonds_Å": {"C1–Si5": 2.34, "Si5–C6": 1.9, "Si5–C10": 1.89}, "bader_charge_e": 0.28, "bader_charges_e": {"C1": -0.37, "Si5": 1.91, "C6": -0.71, "C10": -0.7}, "work_function_eV": {"clean": 5.33, "with_it": 4.42}, "d_band_centre_of_the_bonded_atoms_when_clean_eV": -1.46, "moment_of_the_cell_μB": {"clean": 41.45, "with_it": 40.34}, "largest_move_of_a_slab_atom_Å": 0.26, "wavenumbers_cm-1": "153i 44 93 126 138 154 176 189 200 227 235 316 386 616 636 651 676 717 732 767 833 1198 1218 1229 1340 1381 1384 1388 1394 1404 2679 2891 2911 2916 2987 2992 2995 2998 2999", "structure_Å": "C1 0.00 0.00 2.11; H2 1.05 0.37 1.94; H3 -0.28 0.63 2.97; H4 0.07 -1.04 2.45; Si5 -2.31 0.34 1.96; C6 -2.51 1.90 3.03; H7 -2.06 2.80 2.59; H8 -3.59 2.09 3.15; H9 -2.08 1.74 4.04; C10 -2.69 -1.09 3.13; H11 -3.77 -1.08 3.35; H12 -2.15 -0.98 4.09; H13 -2.45 -2.07 2.69; Ni(s) -0.85 0.16 0.25; Ni(s) -3.39 0.17 0.01; Ni(s) -2.14 2.31 0.01"}}, "run_times": ["a search for a fragment's poses with the learned potential PET-MAD (77 atoms): 452 s on 16 vCPUs (AMD EPYC).", "a search for a step's saddles with the learned potential PET-MAD (77 atoms): 1,096 s on 16 vCPUs (Intel Xeon).", "rev-vdW-DF2 search for a saddle and its ends in our DFT code, with the learned potential PET-MAD choosing the steps, 2 runs (77 atoms): 439 to 972 s each on 16 vCPUs (AMD EPYC).", "rev-vdW-DF2 relaxation of a slab in our DFT code (64 atoms): 78 s on 16 vCPUs (AMD EPYC).", "rev-vdW-DF2 single point on a slab in our DFT code, with a search for lower electronic states, 3 runs (64 to 77 atoms): 145 to 364 s each on 16 vCPUs (AMD EPYC, Intel Xeon).", "r²SCAN+rVV10 single point on a slab in our DFT code, with a search for lower electronic states, 2 runs (64 to 77 atoms): 550 to 3,465 s each on 16 vCPUs (Intel Xeon).", "optB88-vdW single point on a slab in our DFT code, with a search for lower electronic states, 2 runs (64 to 77 atoms): 158 to 225 s each on 16 vCPUs (AMD EPYC, Intel Xeon).", "RPBE single point on a slab in our DFT code, with a search for lower electronic states, 2 runs (64 to 77 atoms): 285 to 316 s each on 16 vCPUs (Intel Xeon).", "searches for saddles and their ends with a learned potential, and not DFT (77 atoms): 21 s on one shared H100.", "rev-vdW-DF2 force constants of an adsorbate by finite differences in our DFT code, 3 runs (77 atoms): 594 to 864 s each on 16 vCPUs (AMD EPYC, Intel Xeon)."]}